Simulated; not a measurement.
{"subject": "Segregation of P in place of Ru to the metastable form of the coincidence interface of RuAl(110) with O-terminated α-quartz SiO2(0001)", "series": ["Guests in place of Ru at the metastable form of the coincidence interface of RuAl(110) with O-terminated α-quartz SiO2(0001), in which the guest changes", "P in place of Ru at the interfaces of RuAl (CsCl type), in which the other material or the faces that meet changes"], "method": "Plane-wave PAW r²SCAN, at a cutoff of 540 eV, with no spin–orbit coupling, zero-point energy or entropy. The periodic cell has 234 sites and one guest for every 1.26 nm² of the interface, 8.4 Å from its images. Its size is fixed, and its second interface, whose atoms are held, is 13.8 Å away across the RuAl. The learned potential PET-MAD proposed forms at the interface from 67 starts. r²SCAN relaxed 5 of those forms, mostly the likeliest to be lowest. The perfect crystal, in a cell of 128 sites, was searched likewise. Throughout, the perfect crystal included, the guest replaces one Ru atom. It may prefer another sort of site, which isn't compared here. A guest beside a vacancy wasn't tried, and a large one may lie lower there. Nor was it tried on the sites of the SiO2 or inside that, where it may lie lower. Relaxations ran to 0.015 eV/Å, looser than the program's default, on 3 k-points with a Gaussian smearing of 0.25 eV. Each energy is a single point on 19 k-points, at a smearing of 0.15 eV, with a search for lower electronic states, extrapolated to no smearing. In those the program solves a few k-points and interpolates to the rest, which isn't its default, and the search's trials take a coarser mesh. The other cells' meshes are about as dense. The other methods are such single points on r²SCAN's lowest structures, scaled to their own volume of RuAl: PBEsol (510 eV, lengths × 0.9975) and RPBE (510 eV, lengths × 1.0131). Neighbours are an element's atoms up to 1.25 times as far as its nearest. A segregation energy is a form's energy less that of the guest's lowest form in the perfect crystal, so a negative one means that the interface binds it. The perfect crystal's lowest form was also relaxed in r²SCAN in a cell of 432 sites. That changes its lowest energy by -0.10 eV in r²SCAN, and the segregation energies count from there. PBEsol and RPBE take r²SCAN's change. Whether the guest would dissolve or precipitate isn't tested.", "known_errors": "In our tests on 6 cases at interfaces, twice the area moved the lowest segregation energy by 0.04 eV on average (8% of the mean size, and at most 0.11 eV), and the change in the work of separation by 0.07 eV on average (8% of the mean size, and at most 0.18 eV). Harder searches on other potentials found a form over 0.05 eV lower, in the bulk or at the interface, in none of 20 random cases, and on the faces in 4 of 20. None of those tests had a compound wire or SiO2. ", "lab_check": "Too few measurements could be compared to pass or fail our segregation energies at interfaces. Against the only one, a loosely measured enthalpy at Al's interface with Al₂O₃, r²SCAN bound the guest too weakly, by 57% of the measured size.", "clean_interface": {"method": "r²SCAN", "surface_cells_of_wire_and_partner": [10, 6], "angle_between_their_shortest_lattice_vectors_deg": 0.0, "wire_strain_percent": 0, "partner_principal_strains_percent": [1.1, -1.0], "wire_thickness_A": 13.8, "partner_thickness_A": 10.8, "wire_atoms_in_a_full_layer": 20, "wire_atoms_added_at_the_interface": 12, "wires_outer_layers": [{"atoms": 12, "spacing_from_the_partners_first_layer_A": 1.1}], "pairs_across_the_interface": {"Al-O": {"shortest_A": 1.73, "within_2.24_A": {"pairs_per_nm2": 11.9, "mean_A": 1.87}}, "Al-Si": {"shortest_A": 2.62, "within_2.78_A": {"pairs_per_nm2": 0.8, "mean_A": 2.62}}, "Ru-O": {"shortest_A": 2.02, "within_2.54_A": {"pairs_per_nm2": 5.6, "mean_A": 2.19}}, "Ru-Si": {"shortest_A": 2.67, "within_3.08_A": {"pairs_per_nm2": 1.6, "mean_A": 2.83}}}, "work_of_separation_J_m2": 5.75, "parted_face": "The faces keep the interface's own arrangement or number of atoms, so they aren't both perfect.", "work_of_adhesion_against_a_perfect_face_J_m2": 5.1, "work_of_parting_one_layer_within_the_wire_J_m2": 2.83, "bonds_that_the_partners_bare_face_formed_A": {"O-O": [1.45, 1.61, 1.61, 1.62, 1.62]}, "partner": "Every layer of it has distorted, by 0.16 to 1.11 Å.", "doubts": ["Some of these results are doubtful; see the notes after them."], "found_by": "learned potentials' searches over translations and the number of the wire's formula units, with the lowest forms relaxed in r²SCAN. The orientation and termination were chosen, and the interface was kept sharp.", "antisites": "The clean interface already has Ru on sites of the crystal's Al (0.5 to 2.6 Å from the plane). Sites here are named by their atoms in the clean cell. So a guest or vacancy in such an atom's place is really on the other sublattice, and its binding includes that antisite's removal, while the other element in its place restores the crystal's order.", "notes_on_the_results": {"doubts": ["It has an electronic state 0.21 eV a cell below the one in which it was relaxed."]}}, "doubts": ["Some of these results are doubtful; see the notes after them."], "in_the_perfect_crystal": [{"form": "in place of Ru", "r²SCAN": {"site_without_the_guest": {"neighbours": "8 Al at a mean 2.58 Å and 6 Ru at a mean 2.98 Å", "Voronoi_volume_A3": 13.3}, "guest_to_neighbours_A": {"Al": [2.57, 2.64, 2.66, 2.7, 2.74, 2.78, 2.79, 2.87], "Ru": [2.71, 2.78, 2.8, 3.04, 3.06, 3.12]}, "guest_Voronoi_volume_A3": 14.4, "largest_move_of_the_host_A": 0.19, "guest_Bader_charge_e": -1.28}}], "at_the_interface": [{"form": "in place of Ru, 0.8 Å from the plane (the roomiest site)", "such_places_per_nm2": 0.79, "r²SCAN": {"site_without_the_guest": {"neighbours": "1 O at a mean 2.20 Å, 4 Ru at a mean 2.50 Å and 3 Al at a mean 2.84 Å", "Voronoi_volume_A3": 16.4}, "guest_to_neighbours_A": {"Ru": [2.28, 2.29, 2.38, 2.47], "Al": [2.67, 2.94, 3.04], "O": [2.92, 3.27, 3.29, 3.46]}, "guest_Voronoi_volume_A3": 16.6, "largest_move_of_the_host_A": 0.54, "guest_Bader_charge_e": -0.33, "segregation_energy_eV": -3.74}}, {"form": "off its site, 1.0 Å from the plane, with one Ru site left empty 3.1 Å away", "such_places_per_nm2": 0.79, "r²SCAN": {"site_without_the_guest": {"neighbours": "2 O at a mean 2.29 Å, 2 Ru at a mean 2.50 Å, 5 Al at a mean 2.72 Å and 1 Si at a mean 2.67 Å", "Voronoi_volume_A3": 13.7}, "guest_off_that_site_A": 3.13, "guest_to_neighbours_A": {"Ru": [2.21, 2.23], "Al": [2.74, 2.74, 2.82, 2.91], "O": [3.0, 3.16, 3.31, 3.41, 3.46, 3.52, 3.6]}, "guest_Voronoi_volume_A3": 17.9, "largest_move_of_the_host_A": 0.57, "guest_Bader_charge_e": -0.46, "segregation_energy_eV": -3.58}}, {"form": "in place of Ru, 2.6 Å from the plane", "such_places_per_nm2": 0.79, "r²SCAN": {"site_without_the_guest": {"neighbours": "6 Ru at a mean 2.60 Å, 6 Al at a mean 2.87 Å and 2 O at a mean 3.57 Å", "Voronoi_volume_A3": 14.3}, "guest_to_neighbours_A": {"Ru": [2.29, 2.32, 2.45, 2.46, 2.48, 2.72], "Al": [2.76, 2.88, 2.93, 2.97, 3.03, 3.27]}, "guest_Voronoi_volume_A3": 13.6, "largest_move_of_the_host_A": 0.43, "guest_Bader_charge_e": -0.42, "segregation_energy_eV": -3.21}}, {"form": "in place of Ru, 1.5 Å from the plane (the tightest site)", "such_places_per_nm2": 0.79, "r²SCAN": {"site_without_the_guest": {"neighbours": "7 Al at a mean 2.60 Å and 6 Ru at a mean 2.94 Å", "Voronoi_volume_A3": 13.6}, "guest_off_that_site_A": 1.4, "guest_to_neighbours_A": {"Ru": [2.15, 2.21, 2.3], "Al": [2.69, 2.79, 3.1, 3.27, 3.29, 3.37]}, "guest_Voronoi_volume_A3": 17.1, "largest_move_of_the_host_A": 1.81, "guest_Bader_charge_e": -0.27, "segregation_energy_eV": -1.25}}], "lowest_form": {"segregation_energy_eV": {"r²SCAN": -3.74, "PBEsol": -3.66, "RPBE": -3.61}, "agreement": "The methods agree on the sign. In r²SCAN, PBEsol and RPBE the interface binds the guest. They span 0.13 eV, or 3% of the largest."}, "cohesion": {"method": "The cell is parted between its two materials by 13 Å of vacuum, with a dipole correction, and relaxed. The change in the work of separation is the guest's energy on the faces less that in its lowest form at the interface (Rice and Wang's measure), so a positive one strengthens it and a negative one embrittles it. This is ideal brittle parting, with no plasticity, and it matters only as far as the guest gathers there. r²SCAN relaxed 2 of the potential's forms on the faces. The two materials stay joined at the cell's second interface.", "lab_check": "This sort missed its lab check, of the sign of a guest's effect on adhesion. With the guest in the lowest form that counted on either face, r²SCAN (in some cases r²SCAN+rVV10) had the right sign in 12 of 13 cases where it lowers a measured adhesion, and in 6 of 11 where it raises one (3 of 11 before we found values on oxides' faces unsound, and stopped counting them). With the guest kept on the wire's face those were 9 of 13 and 9 of 11. Most of the measurements are loose, and a bare face can be far more reactive than a real one.", "doubts": ["The bare oxygen-rich face is far more reactive than a real one, and the lowest way of pairing its oxygens wasn't searched for.", "Some of these results are doubtful; see the notes after them."], "with_the_guest_on_the_face_of_the_wire": {"form": "in place of Ru, 0.2 Å beneath the outermost plane of the face of RuAl", "r²SCAN": {"site_without_the_guest": {"neighbours": "4 Ru at a mean 2.52 Å and 4 Al at a mean 2.90 Å"}, "guest_to_neighbours_A": {"Ru": [2.32, 2.34, 2.35, 2.4], "Al": [2.74, 2.99, 2.99, 3.13]}, "largest_move_of_the_host_A": 0.22, "guest_Bader_charge_e": -0.39, "change_in_work_function_eV": -0.08, "segregation_energy_eV": -3.82}, "change_in_work_of_separation_eV_per_guest": {"r²SCAN": -0.08, "PBEsol": -0.15, "RPBE": 0.02}, "at_this_coverage": {"r²SCAN": {"J_m2": -0.01, "percent_of_the_clean_work": -0.2}}, "agreement": "In r²SCAN and PBEsol it lowers the work of this parting, which may not be the easiest. In RPBE the value is within 0.05 eV of zero. They span 0.17 eV, or 113% of the largest."}, "with_the_guest_on_the_face_of_the_other_material": "No value is given. That parting may be the easier one.", "notes_on_the_results": {"doubts": ["In r²SCAN, PBEsol and RPBE, on the faces, the cell without the guest is magnetic, and the guest can change its moments.", "The clean RuAl parts more easily within itself, so this isn't where the joint would break, and its own atoms may also gain by staying on the other face.", "So its faces are metastable, and the value of a guest that disturbs them is unsure by up to about 2.1 eV."]}}, "structure": {"about": "The lowest form at the interface, relaxed in r²SCAN, in Å, from the guest outwards. The interface is normal to z.", "cell": [[0.0, 8.436, 0.0], [-14.914, 0.0, 0.0], [-0.378, -0.368, 24.604]], "atoms": "P 0.00 0.00 0.00; Ru 1.42 0.20 -1.77; Ru -1.55 0.24 -1.67; Ru -1.25 -2.00 0.28; Ru 1.28 2.10 0.15; Al 0.01 -1.95 -1.82; O -1.96 1.25 1.76; Al -2.87 0.43 0.51; Al -0.20 2.40 -1.86; O -2.71 -1.07 1.49; O 0.08 2.89 1.57; Si -0.92 2.08 2.60; O 1.03 -1.04 3.13; Al 3.47 -0.02 0.44; O 3.08 -1.51 1.34; O 0.12 1.33 3.62; Ru 2.92 -1.78 -1.80; Al -0.15 0.24 -3.90; Si 2.12 -2.07 2.57; Al -3.10 -1.85 -1.67; O 1.52 -3.31 1.72; Ru -0.21 -4.10 0.25; Al 2.64 -3.20 0.30; Al 2.82 2.27 -2.08; O 3.75 1.12 1.80; Al -3.15 2.35 -1.83; Si 0.83 0.07 4.30; Ru 3.53 2.78 0.09; Ru 1.39 -1.88 -3.88; Ru -1.63 -1.87 -3.82; Ru 1.41 -4.03 -1.77; Ru -1.71 -3.98 -1.67; Si -3.44 -2.00 2.57; Ru 1.32 2.36 -3.96; Ru -4.54 0.26 -1.55; Ru -1.65 2.36 -3.87; Ru 4.47 0.30 -1.80; Al 2.89 0.26 -3.97; Al -3.13 0.26 -3.86; O -1.74 3.18 3.43; O -2.38 -2.75 3.54; O -4.07 2.84 1.36; Al -3.35 4.19 0.47; O 2.29 0.37 4.96; O 3.07 -2.55 3.78; O -0.13 -0.48 5.48; O -2.56 0.30 4.89; O -4.33 -3.04 1.64; Al -0.16 -3.97 -3.89; O -4.38 -1.02 3.44; Si 4.63 2.28 2.54; O 3.65 3.35 3.23; Si -4.10 0.26 4.41; O -4.49 1.64 3.69; Ru 4.31 -3.99 -1.64; Ru 4.37 -1.85 -3.87; Ru 1.33 0.26 -6.00; Si -5.20 2.30 2.37; O -0.24 -3.70 4.92; Al -6.17 0.12 0.34; Si -1.74 -3.98 4.39; Ru -1.65 0.27 -6.00; Ru -4.58 -1.84 -3.85; Al -0.18 -1.84 -5.99; Al 2.87 -3.97 -3.93; Si -1.58 -0.14 6.10; Al 5.79 -1.90 -1.71; Ru -4.70 -3.90 -1.67; O 5.46 2.94 1.32; Ru 4.39 2.39 -3.93; Al -3.16 -3.96 -3.90; Al -0.17 2.38 -6.02; Al -5.75 -2.94 0.43; Ru -4.64 2.37 -3.86; O -6.14 1.20 1.68; Al -6.12 -1.71 -1.92; Al 5.91 2.46 -1.81; Al -6.10 2.32 -1.74; Si 3.47 -3.99 4.40; Al 2.85 -1.83 -5.99; O -6.60 -1.51 1.27; Si 3.45 -0.13 5.98; O 5.58 1.73 3.71; O 6.11 -2.87 1.68; Al -3.11 -1.83 -5.96; O 6.35 -0.60 2.96; O 2.29 3.96 5.37; Al 5.85 0.29 -3.99; Al 2.84 2.39 -6.04; O 4.84 -0.34 5.18; Al -3.13 2.38 -5.99; Al -6.10 0.27 -3.82; Al 5.97 -4.05 0.42; O 0.40 2.80 6.68; O -2.14 -1.47 6.83; Ru 1.34 -3.94 -6.02; Ru -1.64 -3.95 -6.00; Si 6.03 0.29 4.27; Ru 7.19 0.29 -1.74; Si 0.84 -4.22 6.03; O -1.49 1.05 7.19; Ru 4.34 0.28 -6.05; O -2.66 4.10 5.67; O 3.04 -1.53 6.70; Ru -4.63 0.28 -5.97; O -5.00 -0.01 5.72; O -6.16 3.50 2.94; Si 7.13 -1.89 2.40; O 0.95 -3.08 7.17; Al 5.86 -3.95 -3.83; O -5.10 -3.68 5.02; O 4.86 -3.80 5.20; O 3.63 0.99 7.14; Al -0.15 0.28 -8.13; Si -0.51 2.16 7.85; Al -6.12 -3.93 -3.92; O -7.03 -2.58 3.65; Si 2.03 -2.09 7.84; Ru 4.34 -3.92 -5.99; Ru 1.36 -1.84 -8.09; Ru 7.27 -1.83 -3.87; Ru -1.65 -1.81 -8.09; Ru -4.62 -3.94 -6.00; Ru 7.45 -3.89 -1.59; Si -4.16 -4.17 6.23; Ru 1.31 2.41 -8.12; Al 5.83 -1.82 -6.03; Al 2.79 0.31 -8.13; Ru -1.64 2.39 -8.13; O 1.29 -0.83 8.50; Ru 7.35 2.39 -3.87; Si -6.46 -3.98 4.21; Al -3.16 0.30 -8.11; Al 5.84 2.40 -6.01; Al -6.12 -1.83 -5.94; O -4.71 2.87 6.82; Si -3.06 -2.03 8.03; Al -6.11 2.40 -5.99; O 7.37 0.47 5.15; Si -6.50 0.01 6.27; Al -0.19 -3.92 -8.14; O -4.13 -3.09 7.43; O 5.62 2.63 6.74; O 0.34 1.48 9.04; O -1.36 3.36 8.49; Si 4.59 2.06 7.86; Ru 4.29 -1.81 -8.12; Ru -4.64 -1.82 -8.04; Ru 7.33 0.29 -6.01; Al 2.85 -3.94 -8.14; Si 6.05 4.05 6.11; Ru 4.33 2.39 -8.12; Al -3.11 -3.93 -8.11; O -3.90 -0.82 8.69; Ru -4.63 2.40 -8.10; O -6.86 -1.47 6.79; Si 0.91 0.13 9.73; O -2.17 -2.71 9.18; O 3.74 3.26 8.49; O 2.77 -2.88 9.04; O -7.53 3.82 5.24; O -6.51 1.05 7.52; Si -5.53 2.21 8.04; Al 5.84 0.28 -8.16; Al -6.12 0.30 -8.11; Ru 7.30 -3.93 -6.00; O 6.31 -3.36 7.32; Al -0.07 -1.78 -10.12; O -4.48 1.67 9.14; Ru 1.32 0.31 -10.29; Ru -1.65 0.27 -10.25; O 6.13 -1.00 8.51; Al -0.17 2.40 -10.27; Si -3.97 0.31 9.82; O 5.42 1.41 9.07; Si -1.59 -4.11 9.76; Al 5.78 -3.92 -8.12; O -0.13 -0.65 10.71; Al -3.25 -1.76 -10.10; Al 2.81 -1.81 -10.26; Al 2.79 2.41 -10.17; Si 7.12 -2.12 7.93; Al -3.09 2.41 -10.17; Al -6.13 -3.93 -8.12; O 2.12 0.56 10.75; Ru 1.31 -3.92 -10.25; Ru 7.30 -1.82 -8.10; O -2.67 0.46 10.76; Ru 4.27 0.31 -10.24; Si 3.45 -4.17 9.72; Ru 7.29 2.40 -8.10; Ru -1.68 -3.83 -10.37; Ru -4.69 0.36 -10.28; O -0.29 -3.82 10.68; O -6.45 3.32 8.76; Si 5.97 0.05 9.73; O -2.69 3.60 10.71; O 2.55 3.50 10.86; O -6.86 -2.59 9.18; Al 5.73 -1.79 -10.17; Ru 4.33 -3.94 -10.32; O 4.91 -0.54 10.81; Ru -4.59 -3.95 -10.22; Al -6.09 -1.83 -10.13; Al 5.82 2.40 -10.22; O -5.02 -0.16 11.02; O 4.71 -3.62 10.57; Al -6.20 2.45 -10.14; Ru -1.68 -1.94 -12.04; Al -0.21 0.49 -12.30; Ru 0.62 -2.16 12.18; Ru 1.18 2.00 12.24; Si -6.55 -3.99 9.88; Al 2.81 0.05 -12.28; Ru -2.19 2.07 12.26; Al -3.09 0.18 -12.24; Ru 7.33 0.26 -10.31; O -5.26 -3.92 10.89; Al -0.05 4.25 -12.28; Al 2.73 -3.62 -12.21; O -7.61 0.41 10.59; Ru 4.11 -2.18 12.19; Ru 7.23 -3.89 -10.24; Ru 4.20 2.51 -12.25; Ru -4.68 -1.79 -12.21; Ru -4.70 2.31 -12.12; Al -3.73 -4.29 12.08; Al 5.70 0.47 -12.16; Al -6.61 -0.13 12.02; O 7.21 -4.38 10.99; Al 5.49 -4.37 12.06; Al -6.11 -3.95 -12.11; Ru 7.30 -1.83 -12.13; Ru 6.97 2.03 12.29"}, "notes_on_the_results": {"doubts": ["The clean interface is only metastable. ", "In r²SCAN and RPBE, at the interface, the cell without the guest is magnetic, which may be an artefact."]}, "run_times": ["relaxations with the learned potential PET-MAD, which propose the guest's sites, 3 runs (128 to 234 atoms): 65 to 1,131 s each on 16 vCPUs (AMD EPYC, Intel Xeon).", "r²SCAN relaxation, 3 runs (128 atoms): 60 to 400 s each on 8 vCPUs (AMD EPYC).", "r²SCAN single point, with a search for lower electronic states, in the DFT code, 4 runs (128 to 432 atoms): 31 to 188 s each on one H100.", "r²SCAN single point, with a search for lower electronic states, in the DFT code, 11 runs (128 to 234 atoms): 28 to 371 s each on one H200.", "PBEsol stresses of the perfect crystal, for its lattice, in the DFT code (2 atoms): 5 s on 16 vCPUs (AMD EPYC).", "PBEsol single point, with a search for lower electronic states, in the DFT code, 8 runs (128 to 234 atoms): 25 to 109 s each on one H200.", "RPBE stresses of the perfect crystal, for its lattice, in the DFT code (2 atoms): 5 s on 16 vCPUs (AMD EPYC).", "RPBE single point, with a search for lower electronic states, in the DFT code, 8 runs (128 to 234 atoms): 24 to 147 s each on one H200.", "r²SCAN relaxation, 6 runs (234 atoms): 413 to 590 s each on 16 vCPUs (AMD EPYC, Intel Xeon).", "r²SCAN relaxation, 8 runs (234 atoms): 19 to 98 s each on one H200.", "r²SCAN relaxation (432 atoms): 22 s on one H100."]}